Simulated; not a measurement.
{"formula": "ScAgZnGa", "space_group": "F-43m", "property": "plasma frequency and Fermi velocity", "method": {"name": "r²SCAN", "program": "The DFT code and BoltzTraP2 26.3.1", "known_error": "In our tests on 28 metals, its plasma frequencies missed the measured ones by 13% in the median and were mostly too high, most of all in the magnets Fe and FeSn, at 1.7 and 2.6 times the measured."}, "notes": ["BoltzTraP2 interpolated the bands from 120 irreducible k-points. The sums over the Fermi surface are at 300 K, without spin–orbit coupling. The plasma frequency is Drude's, unscreened. All electrons are taken to have one mean free path λ, which isn't calculated. Correlations that make electrons heavier are left out."], "values": {"plasma_frequency_eV": 5.14, "rms_fermi_velocity_1e5_m_per_s": 6.91, "resistivity_times_mean_free_path_1e-16_ohm_m2": 13.2}, "structure": {"cell": {"a": 6.463}, "sites": [["Sc", "4a", 0, 0, 0], ["Ag", "4b", 0.5, 0.5, 0.5], ["Zn", "4c", 0.25, 0.25, 0.25], ["Ga", "4d", 0.75, 0.75, 0.75]], "relaxed_in": "r²SCAN", "starting_structure": "a calculated one from the Alexandria database"}, "ground_state": {"method": "r²SCAN", "program": "dft", "energy_above_hull_meV_per_atom": 149, "magnetic_order": "none"}, "notes_on_the_results": {"notes": ["On their own k-mesh, these sums have 0.36 states per eV and atom at the Fermi level."]}, "run_times": {"this_property": ["r²SCAN single point with band energies, 3 runs (4 atoms, 9×9×9 k-mesh): from 6 s (bands at 47 k-points) to 22 s (bands at 320 k-points) on 4 vCPUs (AMD EPYC), summing to 36 s.", "BoltzTraP2, band interpolation and Boltzmann transport, 2 runs (4 atoms): 6 s (2 bands, 47 irreducible k-points) and 8 s (3 bands, 120 irreducible k-points) on 4 vCPUs (AMD EPYC).", "Together these used 3.3 vCPU-minutes."]}}